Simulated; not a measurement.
{"formula": "Fe3Pd3Pt2", "space_group": "Cmmm", "property": "magnetic moments under pressure", "method": {"name": "r²SCAN, from cells of slightly less and more volume with the shape and atoms relaxed, at 0 K", "program": "dft", "known_error": "In our tests of r²SCAN on three strongly magnetic metals, the net moment's fall with pressure was within 12% of the measured one in two of them, but three times too small in YFe₂, and in 29 crystals whose d ln m/d ln V was 1 or more, another meta-GGA found no magnetic order in half, and typically differed by a factor of two in the rest."}, "notes": ["The values leave out spin–orbit coupling.", "The remaining notes are on the crystal's structure and ground state.", "r²SCAN puts the magnetic metals Cr, Fe and Co too low in energy beside many of their compounds, so one that has been made can seem unstable, most of all where that element is among its competing phases.", "r²SCAN can give a metal moments that are too large, or that the real one lacks, and can choose the wrong order."], "structure": {"cell": {"a": 7.557, "b": 7.881, "c": 3.808}, "sites": [["Fe", "2a", 0, 0, 0], ["Fe", "4j", 0, 0.2534, 0.5], ["Pd", "2b", 0.5, 0, 0], ["Pd", "4h", 0.2373, 0, 0.5], ["Pt", "4e", 0.25, 0.25, 0]], "relaxed_in": "r²SCAN", "starting_structure": "a calculated one from the Open Quantum Materials Database"}, "values": {"log_moment_slope_with_log_volume": 0.31, "hydrostatic_bulk_modulus_GPa": 199}, "ground_state": {"method": "r²SCAN", "program": "dft", "energy_above_hull_meV_per_atom": 25, "magnetic_order": "ferromagnetic"}, "notes_on_the_results": {"notes": ["With 2% less and more volume (steps of 0.02 in ln V), and the shape and atoms relaxed, in the same magnetic order, the pressure changes by +4.17 and −3.78 GPa, which is a bulk modulus of 199 GPa. Each 1% of volume changes a by 0.33%, b by 0.37% and c by 0.30%.", "The integral of the spin density's size, which is 1.61 μB per atom, changes by −0.64% when squeezed and by +0.59% when stretched, so d ln m/d ln V is 0.31. The net moment changes by −0.077 and +0.071 μB per formula unit."]}, "run_times": {"this_property": ["r²SCAN relaxation in a fixed cell, 8 runs (8 atoms, 800 k-points, spin-polarised): from 28 s (2 steps) to 49 s (3 steps) on 16 vCPUs (Intel Xeon), summing to 4.8 min."]}}